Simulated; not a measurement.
{"formula": "NiPNO5", "space_group": "Pmn2_1", "property": "band gap and magnetic moments under pressure", "method": {"name": "r²SCAN+U+rVV10 (U = 2.4 eV on Ni), from cells of slightly less and more volume with the shape and atoms relaxed, at 0 K", "program": "dft", "known_error": "In our tests of r²SCAN on nine mostly stiff crystals without moments, the gap's dE/d ln V was on average 1.0 eV from the measured one and its dE/dP 7 meV per GPa, though a soft crystal's error per GPa can be many times that, and those tests say nothing of a magnet's slopes."}, "notes": ["Its molecules, chains or layers are only weakly bound to one another, so the modulus, and any slope per GPa, is rough.", "The remaining notes are on the crystal's structure and ground state.", "In our tests on oxides of divalent Mn or Ni, the gap in r²SCAN with a U was mostly too narrow, by up to 1.8 eV.", "r²SCAN+U+rVV10 can choose the wrong magnetic order, or give one to a crystal that really has none."], "caution": "Some of these results are doubtful; see the notes after them.", "structure": {"cell": {"a": 6.095, "b": 6.977, "c": 5.201}, "sites": [["Ni", "2a", 0, 0.1544, 0], ["P", "2a", 0, 0.88, 0.4922], ["N", "2a", 0, 0.6972, 0.9879], ["O", "2a", 0, 0.0742, 0.3617], ["O", "2a", 0, 0.5656, 0.8687], ["O", "2a", 0, 0.9197, 0.794], ["O", "4b", 0.2042, 0.758, 0.4404]], "relaxed_in": "r²SCAN+U+rVV10 (U = 2.4 eV on Ni)", "starting_structure": "a calculated one from the Alexandria database"}, "values": {"gap_slope_with_pressure_meV_per_GPa": 49.9, "gap_slope_with_log_volume_eV": -1.11, "least_direct_gap_slope_with_log_volume_eV": -1.44, "log_moment_slope_with_log_volume": 0.02, "hydrostatic_bulk_modulus_GPa": 22.2}, "ground_state": {"method": "r²SCAN+U+rVV10", "program": "dft", "energy_above_hull_meV_per_atom": 230, "band_gap_eV": 1.52, "magnetic_order": "antiferromagnetic"}, "notes_on_the_results": {"notes": ["With 2% less and more volume (steps of 0.02 in ln V), and the shape and atoms relaxed, in the same magnetic order, the pressure changes by +0.50 and −0.39 GPa, which is a bulk modulus of 22.2 GPa. Each 1% of volume changes a by 0.05%, b by 0.69% and c by 0.26%.", "The r²SCAN+U+rVV10 gap changes by +23 meV when squeezed and by −21 meV when stretched, so dE/d ln V is −1.11 eV and dE/dP is 49.9 meV per GPa.", "The least direct gap changes by +31 meV when squeezed and by −26 meV when stretched, so its dE/d ln V is −1.44 eV and its dE/dP is 64.8 meV per GPa.", "The integral of the spin density's size, which is 0.25 μB per atom, changes by −0.04% when squeezed and by +0.03% when stretched, so d ln m/d ln V is 0.02.", "In this method a strain lowers the structure's energy, so it is mechanically unstable, and these results are for it with its symmetry kept."]}, "run_times": {"this_property": ["r²SCAN+U+rVV10 relaxation in a fixed cell, 9 runs (32 atoms, 90 k-points, spin-polarised): from 1.8 min (2 steps) to 6.7 min (10 steps) on 16 vCPUs (AMD EPYC), summing to 32 min.", "r²SCAN+U+rVV10 single point with band energies, 3 runs (32 atoms, 90 k-points, spin-polarised): from 60 s (bands at 42 k-points) to 1.9 min (bands at 59 k-points) on 16 vCPUs (AMD EPYC), summing to 4.2 min.", "Together these used 9.8 vCPU-hours."]}}